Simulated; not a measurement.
{"formula": "VNi9Sn2", "space_group": "P4/mmm", "property": "orbital make-up of the electronic states", "method": {"name": "r²SCAN, with Löwdin's projections of the states", "program": "our DFT code", "known_error": "In our tests on 61 crystals, our DFT code and VASP agreed within 0.05 eV on a centre and 1 point on a share nine times in ten, but another choice of orbitals often changes a share by 10 to 60% of itself, and typically moves a centre by 0.1 eV, or by 0.3 for an early metal's d and 0.7 for a metal's p."}, "notes": ["Our DFT code projects the states on free atoms' orbitals, made orthogonal by Löwdin's method, and our own script averages over energy, so counts and shares are approximate.", "A shell's centre is the mean energy of the middle 80% of its filled states, over all its element's atoms, and its marks are the means around their 10% and 90% points. Its count includes its share of the bonds, so a formally empty shell has one too.", "Energies are from the Fermi level, and states are counted down to −12 eV, or −17 for V 3d, Sn 5s and Sn 5p. A shell may have gaps between its marks, so its centre is a mean and needn't be a level. Weight in a distant band can pull a mark far out, and the centre too.", "Densities of states are of both spins, and are converged to about 5%, except beside narrow peaks and in dips. Those at the Fermi level are averaged over about 0.1 eV, so beside a steep edge they take in its tail.", "The rest of the states lies in shells that aren't named, such as most elements' outer s, or in no orbital, as between the atoms. Most metals' empty p shells aren't projected on, so their neighbours' counts and shares take in part of that weight.", "These states are calculated without spin–orbit coupling, which would split Sn 5p."], "values": {"filled_shells": {"V 3d": {"electrons_per_atom": 3.9, "centre_eV": -3.03, "lower_mark_eV": -4.8, "upper_mark_eV": -1.1}, "Ni 3d": {"electrons_per_atom": 8.9, "centre_eV": -2.21, "lower_mark_eV": -4.0, "upper_mark_eV": -0.9}, "Sn 5s": {"electrons_per_atom": 1.4, "centre_eV": -8.89, "lower_mark_eV": -11.0, "upper_mark_eV": -3.5}, "Sn 5p": {"electrons_per_atom": 3.0, "centre_eV": -4.81, "lower_mark_eV": -7.5, "upper_mark_eV": -2.0}}, "states_at_the_fermi_level_per_eV_per_atom": 0.39, "mean_states_per_eV_per_atom_in_ranges_from_the_fermi_level": {"−1.5 to 0 eV": 1.47, "−0.3 to 0 eV": 0.24, "0 to 0.3 eV": 0.9, "0 to 1.5 eV": 0.75}, "shares_at_the_fermi_level_percent": {"Ni 3d": 68, "V 3d": 15, "Sn 5p": 13, "the rest": 4}, "states_at_the_fermi_level_per_eV_per_atom_of_its_element": {"V 3d": 0.72, "Ni 3d": 0.35, "Sn 5s": 0.006, "Sn 5p": 0.29}}, "structure": {"cell": {"a": 3.643, "c": 10.827}, "sites": [["V", "1a", 0, 0, 0], ["Ni", "1c", 0.5, 0.5, 0], ["Ni", "2e", 0, 0.5, 0.5], ["Ni", "2h", 0.5, 0.5, 0.3267], ["Ni", "4i", 0, 0.5, 0.1516], ["Sn", "2g", 0, 0, 0.3285]], "relaxed_in": "r²SCAN", "starting_structure": "a calculated one, made by putting other elements into a structure from the Materials Project or the Crystallography Open Database and relaxing it with the learned potential PET-OMat"}, "ground_state": {"method": "r²SCAN", "program": "our DFT code", "energy_above_hull_meV_per_atom": 6, "magnetic_order": "none"}, "notes_on_the_results": {"notes": ["Within 1.5 eV of the Fermi level the density of states, per eV and atom and averaged over about 0.1 eV, is highest (3.21) at the lower end of that range. Within 1.5 eV of the Fermi level it is lowest (0.22) at −0.15 eV."]}, "run_times": {"this_property": ["Our DFT code, r²SCAN single point with density of states (12 atoms, 400 k-points, 1,944-point k-mesh for the density of states): 30 s on 16 vCPUs (AMD EPYC)."]}}